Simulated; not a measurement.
{"material": "amorphous C₅₈H₂₈Si₁₄ at 1.901 g/cm³", "family": "covalent amorphous films", "design": {"base": "C", "second": "H", "second_percent": 28, "third": "Si", "third_percent": 14, "fourth": null, "fourth_percent": 0, "packing": 74}, "nominal_atomic_percent": {"C": 58.0, "H": 28.0, "Si": 14.0}, "method": "One cell of this glass, which learned potentials quenched from the melt and DFT then relaxed. One cell's values scatter about the glass's. Springs hindered gas molecules from forming while it was hot, and where there is Si they also hinder any O from bonding to C or H. The density is an input. So fast a quench leaves far more dangling bonds than a real film has, and the composition may really crystallise or unmix. VASP then calculated the cells in r²SCAN+rVV10 at one k-point, without spin. A cell counts as relaxed if no force is over 0.15 eV/Å. A learned potential proposes how the ions follow a strain or a field, and directions in which it slides are pinned. That can leave one cell's modulus a fifth too high. The moduli are Voigt's averages, an upper bound. Neighbours are counted within 0.4 Å of the sum of their covalent radii but not across four-membered rings, and their means are over the atoms other than hydrogen. The mean bond length averages each kind of bond's median, and leaves out bonds to hydrogen. The formation energy is from the elements' crystals and molecules, whose runs had their own cutoff and k-meshes, with no correction. The electrons' responses are plain r²SCAN's. The spectrum is of independent electrons on a finer mesh, with the empty bands raised by HSE06's shift. The index is at 633 nm, from ε∞ in a finite field, with that spectrum's dispersion. A defect's absorption can pull a cell's index below √ε∞.", "check_against_measurements": {"summary": "Against measurements on deposited films, at their measured densities, this method's mean error, and its root-mean-square error in a change, were: Young's modulus 15% high and 31% (9 cases, and 4 with no value); index 31% high and 76% (10 cases, and 7 with no value); dielectric constant κ 4% low and 23% (13 cases, and 1 with no value). Over amorphous materials of all sorts, they were 1% high and 2% for 50 bond lengths, and 1% high and 13% for 53 coordination numbers. The index did no better than predicting no change. No formation energy or thermal conductivity was compared.", "properties": {"Young's modulus": {"bar": "missed, with an error in a change of 31%, against a bar of 22% and 143% for predicting no change", "least_change_taken_as_resolved": "37%"}, "dielectric constant κ": {"bar": "missed, with an error in a change of 23%, against a bar of 15% and 40% for predicting no change", "least_change_taken_as_resolved": "27%"}, "mean bond length": {"bar": "missed, with an error in a change of 2.7% among films, against a bar of 2% and 22% for predicting no change", "least_change_taken_as_resolved": "4%"}, "mean coordination number": {"bar": "missed, with an error in a change of 13% (15% among films), against a bar of 10% and 69% for predicting no change", "least_change_taken_as_resolved": "17%"}}, "failed": {"refractive index": "an error in a change of 76%, against a bar of 3.5% and 18% for predicting no change"}}, "atoms_in_the_cell": {"C": 71, "H": 34, "Si": 17}, "density_g_per_cm3": 1.901, "youngs_modulus_gpa": 137.941, "mean_coordination": 3.432, "mean_bond_length_angstrom": 1.663, "formation_energy_ev_per_atom": 0.19, "pressure_gpa": -0.376, "bulk_modulus_gpa": 84.21, "shear_modulus_gpa": 56.211, "hse06_gap_between_levels_at_gamma_ev": 0.374, "failures": ["It gave no response to a field. Its gap in r²SCAN is under 0.25 eV, which is too narrow for a finite field."], "structure_from_the_learned_potential": {"cubic_cell_side_angstrom": 10.603, "positions_angstrom": {"C": [[7.922, 3.501, 7.073], [2.649, 8.781, 1.658], [2.269, 8.51, 4.633], [2.582, 3.585, 0.287], [0.701, 8.147, 6.552], [8.461, 0.219, 2.537], [0.618, 3.84, 5.482], [7.643, 0.299, 9.534], [5.293, 3.891, 3.534], [7.039, 3.704, 5.987], [1.352, 6.266, 0.905], [9.283, 8.582, 2.275], [6.731, 3.79, 3.423], [4.827, 0.529, 1.498], [8.612, 6.517, 10.078], [1.013, 10.462, 5.692], [2.866, 4.344, 6.357], [0.11, 6.661, 1.243], [0.264, 3.402, 3.149], [8.006, 8.193, 1.869], [0.262, 10.317, 3.169], [6.241, 10.444, 9.083], [9.557, 5.883, 0.588], [5.538, 9.441, 5.621], [2.515, 3.66, 3.974], [10.451, 7.626, 2.42], [3.922, 4.662, 7.405], [9.516, 9.943, 2.577], [8.969, 7.922, 9.608], [6.968, 9.093, 1.639], [0.66, 3.286, 1.855], [7.195, 6.006, 10.413], [7.126, 4.615, 10.448], [8.786, 3.545, 2.063], [7.732, 7.126, 5.096], [6.132, 0.764, 2.035], [10.101, 4.06, 8.086], [10.093, 4.519, 10.585], [4.981, 3.649, 1.072], [7.174, 10.444, 2.075], [3.354, 4.082, 5.026], [6.398, 3.891, 0.947], [7.997, 3.927, 9.427], [4.43, 3.634, 2.41], [6.017, 2.721, 8.331], [7.29, 3.347, 8.345], [1.263, 10.178, 9.708], [10.028, 7.775, 8.575], [5.672, 8.687, 1.035], [4.044, 6.466, 10.271], [0.879, 4.553, 7.823], [10.573, 0.187, 4.619], [1.615, 5.352, 8.684], [1.318, 8.988, 5.69], [1.14, 3.591, 4.214], [7.322, 3.722, 2.099], [10.25, 8.503, 7.476], [3.025, 3.477, 2.664], [2.076, 3.35, 1.592], [9.817, 3.737, 5.651], [3.969, 3.586, 10.592], [4.71, 4.234, 4.762], [8.927, 3.631, 4.549], [9.304, 3.734, 6.955], [9.391, 4.164, 9.312], [5.384, 8.388, 6.742], [1.472, 4.23, 6.549], [7.517, 3.715, 4.655], [9.946, 3.362, 1.005], [6.201, 0.215, 6.018], [9.46, 3.527, 3.273]], "H": [[9.306, 8.561, 10.425], [2.487, 7.441, 4.76], [0.611, 10.513, 8.904], [7.278, 6.633, 7.676], [8.081, 10.263, 10.294], [7.301, 7.094, 4.095], [6.038, 0.942, 5.216], [7.584, 1.306, 9.949], [1.008, 7.105, 6.554], [7.8, 7.148, 1.699], [8.87, 5.953, 9.179], [6.339, 1.737, 2.452], [3.713, 6.427, 2.321], [8.603, 1.242, 2.853], [9.648, 10.298, 4.936], [8.101, 8.428, 9.171], [6.223, 9.029, 4.873], [4.14, 1.363, 1.586], [8.898, 5.624, 1.415], [8.237, 8.085, 5.227], [8.343, 0.341, 8.694], [0.837, 9.266, 10.114], [1.269, 0.354, 10.476], [10.195, 6.942, 3.251], [0.124, 6.959, 8.747], [4.231, 5.462, 0.067], [0.715, 0.549, 2.62], [9.644, 9.382, 7.267], [9.799, 2.431, 0.445], [10.365, 1.257, 4.626], [7.285, 0.046, 6.033], [8.49, 6.345, 5.168], [2.237, 9.306, 0.801], [0.571, 0.144, 6.648]], "Si": [[5.666, 1.02, 7.678], [2.981, 7.01, 1.164], [3.904, 9.612, 4.561], [3.288, 6.107, 8.512], [5.985, 8.665, 8.51], [3.377, 1.334, 7.774], [1.328, 8.764, 2.979], [4.981, 10.182, 10.454], [2.703, 0.709, 5.668], [3.035, 10.056, 9.067], [5.74, 7.238, 10.408], [1.304, 4.857, 10.35], [5.506, 4.68, 6.32], [6.466, 6.82, 6.434], [4.343, 3.264, 8.752], [4.287, 9.435, 2.215], [3.708, 8.263, 7.665]]}}, "structure_relaxed_by_dft": {"cubic_cell_side_angstrom": 10.603, "positions_angstrom": {"C": [[7.92, 3.496, 7.071], [2.676, 8.77, 1.654], [2.275, 8.462, 4.615], [2.566, 3.539, 0.269], [0.655, 8.091, 6.487], [8.464, 0.239, 2.505], [0.6, 3.927, 5.453], [7.65, 0.353, 9.532], [5.272, 3.904, 3.51], [7.025, 3.714, 5.995], [1.368, 6.226, 0.949], [9.28, 8.587, 2.274], [6.709, 3.814, 3.412], [4.799, 0.535, 1.615], [8.621, 6.542, 10.086], [1.037, 10.425, 5.667], [2.851, 4.357, 6.341], [0.121, 6.652, 1.252], [0.24, 3.412, 3.137], [7.99, 8.196, 1.897], [0.262, 10.321, 3.156], [6.228, 10.51, 9.121], [9.557, 5.893, 0.587], [5.592, 9.425, 5.645], [2.5, 3.641, 3.963], [10.451, 7.623, 2.415], [3.935, 4.655, 7.385], [9.525, 9.948, 2.555], [9.01, 7.951, 9.622], [6.96, 9.108, 1.659], [0.637, 3.278, 1.84], [7.201, 6.044, 10.429], [7.111, 4.649, 10.422], [8.763, 3.555, 2.042], [7.764, 7.109, 5.186], [6.121, 0.799, 2.039], [10.094, 4.078, 8.076], [10.073, 4.527, 10.579], [4.965, 3.625, 1.05], [7.181, 10.457, 2.068], [3.342, 4.081, 5.011], [6.38, 3.905, 0.921], [7.98, 3.954, 9.422], [4.416, 3.621, 2.394], [6.025, 2.707, 8.319], [7.287, 3.334, 8.348], [1.292, 10.15, 9.729], [10.062, 7.784, 8.581], [5.652, 8.711, 1.047], [4.052, 6.441, 10.287], [0.868, 4.581, 7.82], [10.567, 0.151, 4.621], [1.616, 5.369, 8.683], [1.306, 8.939, 5.657], [1.121, 3.63, 4.197], [7.307, 3.744, 2.076], [10.216, 8.453, 7.432], [3.007, 3.464, 2.651], [2.058, 3.326, 1.577], [9.798, 3.798, 5.632], [3.949, 3.549, 10.571], [4.687, 4.254, 4.741], [8.902, 3.66, 4.536], [9.3, 3.758, 6.943], [9.371, 4.179, 9.302], [5.405, 8.396, 6.792], [1.456, 4.283, 6.53], [7.495, 3.727, 4.645], [9.929, 3.366, 0.989], [6.247, 0.198, 6.029], [9.439, 3.544, 3.26]], "H": [[9.359, 8.58, 10.447], [2.494, 7.387, 4.721], [0.648, 10.474, 8.907], [7.228, 6.544, 7.769], [8.131, 10.282, 10.239], [7.342, 7.049, 4.179], [6.084, 0.927, 5.219], [7.602, 1.339, 10.002], [0.945, 7.04, 6.476], [7.773, 7.149, 1.74], [8.854, 5.978, 9.177], [6.365, 1.788, 2.397], [3.769, 6.423, 2.355], [8.61, 1.266, 2.823], [9.649, 10.234, 4.933], [8.15, 8.471, 9.181], [6.279, 8.987, 4.91], [4.103, 1.36, 1.726], [8.893, 5.637, 1.419], [8.27, 8.074, 5.294], [8.313, 0.442, 8.659], [0.867, 9.233, 10.138], [1.282, 0.335, 10.495], [10.213, 6.948, 3.262], [0.181, 6.99, 8.78], [4.272, 5.451, 0.098], [0.712, 0.569, 2.624], [9.559, 9.296, 7.198], [9.779, 2.432, 0.429], [10.33, 1.221, 4.643], [7.34, 0.051, 6.067], [8.521, 6.323, 5.287], [2.325, 9.289, 0.768], [0.62, 0.113, 6.639]], "Si": [[5.654, 1.01, 7.651], [3.004, 6.979, 1.194], [3.919, 9.583, 4.627], [3.316, 6.103, 8.508], [5.98, 8.71, 8.564], [3.364, 1.286, 7.698], [1.342, 8.757, 2.961], [4.955, 10.218, 10.476], [2.7, 0.802, 5.502], [3.06, 10.063, 9.05], [5.729, 7.255, 10.435], [1.294, 4.844, 10.34], [5.498, 4.714, 6.294], [6.468, 6.819, 6.509], [4.311, 3.218, 8.716], [4.3, 9.401, 2.263], [3.656, 8.27, 7.616]]}}, "run_times": ["melt and quenches on learned NEPs in LAMMPS, and an anneal on PET-MAD-S 1.6, 6 runs (121 to 122 atoms): 3,787 to 4,012 s each on 4 vCPUs (Intel Xeon).", "r²SCAN+rVV10 relaxation in VASP, 6 runs (121 to 122 atoms): 364 to 832 s each on 16 vCPUs (AMD EPYC, Intel Xeon).", "r²SCAN response to a field in VASP, with no result, 3 runs: 60 to 100 s each on 16 vCPUs (AMD EPYC).", "r²SCAN+rVV10 elastic constants in VASP, 6 runs (121 to 122 atoms): 551 to 1,011 s each on 16 vCPUs (AMD EPYC, Intel Xeon).", "HSE06 levels in VASP, 4 runs (121 to 122 atoms): 61 to 120 s each on 16 vCPUs (AMD EPYC, Intel Xeon).", "r²SCAN optical spectrum in VASP, 4 runs (121 to 122 atoms): 255 to 801 s each on 16 vCPUs (AMD EPYC, Intel Xeon).", "r²SCAN response to a field in VASP (121 atoms): 2,108 s on 16 vCPUs (AMD EPYC).", "a step, with no result: 7,237 s on 16 vCPUs (AMD EPYC).", "r²SCAN+rVV10 force constants in VASP (121 atoms): 781 s on 16 vCPUs (AMD EPYC)."]}